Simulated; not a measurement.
{"series": "Loss of NCMe from Cu(NCMe)Z as a neutral molecule, in the gas", "what_changes": "the ligand Z, which stays", "about": "These values are gathered from the members' own records, and the series may have further members that aren't given here. A pair of members is compared in the methods that have both. The methods disagree on it if two put it in opposite orders, each by more than any stated margin, and it's otherwise too close to tell if one is within that margin. Signs are counted likewise. A percentage is null where the mean size is within the margin. Agreement between methods doesn't show that they're right.", "quantities": [{"quantity": "the reaction's enthalpy at 298 K, in kJ/mol", "methods_and_checks": ["Single points, in Gaussian bases, on PBE0-D3(BJ) structures, with shared vibrational and spin–orbit terms. CCSD(T) is in a triple-zeta basis, with MP2's correction to quadruple zeta. A member may never have been made. The check that follows covers only the members that are marked as within it. On 25 measured binding enthalpies of neutral ligands (mostly CO on transition metals, and amines and ethers on group 13), ωB97M-V is off by a mean of 13 kJ/mol (12%), and misses the marks that were set beforehand."], "members": [{"member": "CuCp(NCMe) (Z = Cp)", "note": "It's within the check. ωB97M-V's reaction energy is 28 kJ/mol below CCSD(T)'s 169 (both electronic), so the main value is unsure.", "ωB97M-V": 133.9, "PBE0-D3(BJ)": 153.5, "r²SCAN-D4": 188.6, "ωB97M(2)": 169.3, "CCSD(T)": 162.1}, {"member": "CuCl(NCMe) (Z = Cl)", "note": "It's within the check. ωB97M-V's reaction energy is 27 kJ/mol below CCSD(T)'s 191 (both electronic), so the main value is unsure.", "ωB97M-V": 159.5, "PBE0-D3(BJ)": 173.4, "r²SCAN-D4": 203.1, "ωB97M(2)": 191.6, "CCSD(T)": 186.2}, {"member": "Cu(acac)(NCMe) (Z = acac, acetylacetonato)", "note": "It's within the check. ", "ωB97M-V": 103.2, "PBE0-D3(BJ)": 118.6, "r²SCAN-D4": 144.1, "ωB97M(2)": 124.9, "CCSD(T)": 114.8}, {"member": "Cu(hfac)(NCMe) (Z = hfac, hexafluoroacetylacetonato)", "note": "It's within the check. ", "ωB97M-V": 125.7, "PBE0-D3(BJ)": 139.1, "r²SCAN-D4": 163.7, "ωB97M(2)": 146.7, "CCSD(T)": 136.7}, {"member": "Cu(nacnac)(NCMe) (Z = nacnac, N,N'-dimethyl-2,4-pentanediiminato)", "note": "It's within the check. ", "ωB97M-V": 72.2, "PBE0-D3(BJ)": 86.1, "ωB97M(2)": 91.4, "CCSD(T)": 76.1}]}, {"quantity": "the length of the bond that breaks, in Å", "methods_and_checks": ["Relaxed in PBE0-D3(BJ), in the DFT code. On 33 measured gas-phase bond lengths, PBE0-D3(BJ) is off by a mean of 0.009 Å (0.5%), and passes the marks that were set beforehand."], "members": [{"member": "CuCp(NCMe) (Z = Cp)", "PBE0-D3(BJ)": 1.807}, {"member": "CuCl(NCMe) (Z = Cl)", "PBE0-D3(BJ)": 1.811}, {"member": "Cu(acac)(NCMe) (Z = acac, acetylacetonato)", "PBE0-D3(BJ)": 1.813}, {"member": "Cu(hfac)(NCMe) (Z = hfac, hexafluoroacetylacetonato)", "PBE0-D3(BJ)": 1.819}, {"member": "Cu(nacnac)(NCMe) (Z = nacnac, N,N'-dimethyl-2,4-pentanediiminato)", "PBE0-D3(BJ)": 1.831}]}]}